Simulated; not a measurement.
{"formula": "Y4Ir3Pd", "space_group": "P4/mmm", "property": "electric field gradients and quadrupole couplings", "method": {"name": "r²SCAN", "program": "dft", "known_error": "In our tests on 74 crystals, none a known magnet or with a U, 83 quadrupole couplings lay typically 10% from the measured ones, but small ones can be far off, and in four salts with nearly degenerate d orbitals Fe's Mössbauer splittings were mostly 1.6 to 3 times too large."}, "notes": ["Spin–orbit coupling is left out, which can move the gradients at and beside Ir. In our tests it moved some heavy elements' by next to nothing, and Bi's in Bi₂Se₃ by over half.", "The gradients are those of the magnetic state, whose order, uneven filling of the orbitals or slight distortion can give a site a gradient or an asymmetry that the structure's symmetry forbids. An NQR line leaves out the hyperfine field of that order, which would split it."], "caution": "Some of these results are doubtful; see the notes after them.", "values": {"sites": null}, "structure": {"cell": {"a": 4.831, "c": 6.945}, "sites": [["Y", "4i", 0, 0.5, 0.2466], ["Ir", "1a", 0, 0, 0], ["Ir", "1b", 0, 0, 0.5], ["Ir", "1c", 0.5, 0.5, 0], ["Pd", "1d", 0.5, 0.5, 0.5]], "relaxed_in": "r²SCAN", "starting_structure": "a calculated one from the Alexandria database"}, "ground_state": {"method": "r²SCAN", "program": "dft", "energy_above_hull_meV_per_atom": 2, "magnetic_order": "ferromagnetic", "kind_of_order_is_decided_in_this_method": false}, "notes_on_the_results": {"notes": ["The gradients are for atoms at rest. Vzz is the tensor's principal value of largest size, in 10²¹ V/m², and η its asymmetry. C_Q is the size of eQVzz/h, for ¹⁹¹Ir, which has spin 3/2 and Q = +816 mb (Stone, IAEA, INDC(NDS)-0833, 2021). A site's number counts its element's sites in the structure's order. None is given as a value, since a gradient at Ir didn't settle.", "At Ir1, Vzz = +1.20 along c and η = 0, so ¹⁹¹Ir has C_Q = 23.6 MHz and its NQR line at 11.8 MHz. A coarser mesh of k-points changes it by 23%.", "The gradient at Ir2 didn't settle, since its Vzz of about −1.43 changes by 0.56 on a coarser mesh of k-points.", "At Ir3, Vzz = +4.17 along c and η = 0, so ¹⁹¹Ir has C_Q = 82.3 MHz and its NQR line at 41.2 MHz.", "By Löwdin's projections, Ir1's d orbitals hold 8.14 electrons, and dxy + dx²−y² − (dxz + dyz)/2 − dz² is −0.04, with z along the axis of Vzz; Ir3's d orbitals hold 8.14 electrons, and dxy + dx²−y² − (dxz + dyz)/2 − dz² is −0.05, with z along the axis of Vzz. These counts move charge from anions to cations, so they compare only between sites with like neighbours, and to about 0.03 electron. A positive imbalance makes Vzz more positive, but uneven p orbitals, which aren't counted, often outweigh it.", "Vzz at other sites: Y +2.06, Pd +0.76. Vzz at Pd is unsure, since it changes much with the k-points.", "At another element's site that isn't called unsure, a coarser mesh of k-points may change the gradient by up to a quarter, or by 0.04 × 10²¹ V/m² where it is small.", "The remaining notes are on the crystal's structure and ground state.", "The magnetic order is undecided, since the lowest states are too close to rank with confidence. DFT often gives a metal weak moments that the real one lacks, so this one's may not be real."]}, "run_times": {"this_property": ["r²SCAN single point with electric field gradients, 2 runs (8 atoms, spin-polarised, 800 eV cutoff): 2.3 min (1,210 k-points) and 4.0 min (2,304 k-points) on 16 vCPUs (AMD EPYC).", "r²SCAN single point (8 atoms, 576 k-points, spin-polarised): 70 s on 4 vCPUs (AMD EPYC).", "Together these used 1.7 vCPU-hours."]}}